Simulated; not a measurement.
{"formula": "CuSe2Cl", "space_group": "P2_1/c", "property": "refractive index and optical absorption", "method": {"name": "r²SCAN+rVV10 by independent particles, moved to HSE06's gap, without excitons, local fields, phonons or spin–orbit coupling", "program": "dft", "known_error": "In our tests on 54 crystals with direct gaps over 1.2 eV, it missed the refractive index measured below the gap by 3% on average, while Abbe numbers were about a quarter too high, and absorption near the edge was often only half the measured."}, "notes": ["Local fields would lower the index and the absorption most for light polarised perpendicular to its layers. In our tests on four layered semiconductors, that index less the one within the layers was 0.2 to 0.6 too high, so a large birefringence may be half the real one, and a small one many times too small or of the wrong sign.", "The onsets share the error of HSE06's gap. In our tests on 80 compounds of Cu or Ag, HSE06 missed the measured gap by 0.35 eV on average, and was usually too narrow.", "The remaining notes are on the crystal's structure and ground state.", "r²SCAN+rVV10 puts Cu's and Ag's filled d levels too high, so such a compound's gap is typically 0.6 to 1.1 eV too narrow, and can close."], "values": {"refractive_index_at_long_wavelengths": 2.78, "electronic_permittivity": 7.73, "refractive_index_at_589_nm": 3.63, "refractive_index_at_589_nm_by_polarisation": {"at 38° from c": 2.97, "along b": 3.53, "at 11° from a": 4.31}, "birefringence_at_long_wavelengths": 0.532, "birefringence_at_589_nm": 1.346, "abbe_number": null, "onset_of_direct_absorption_at_1_per_μm_eV": 1.73, "onset_above_band_gap_eV": 0.19, "onset_of_direct_absorption_at_10_per_μm_eV": 2.03, "direct_absorption_at_589_nm_per_μm": 14, "efficiency_of_an_ideal_solar_cell_0.5_μm_thick_by_direct_absorption_percent": 25.0}, "structure": {"cell": {"a": 7.678, "b": 4.799, "c": 11.316, "beta": 116.76}, "sites": [["Cu", "4e", 0.1773, 0.1661, 0.2478], ["Se", "4e", 0.2948, -0.0004, 0.6494], ["Se", "4e", 0.4231, 0.6716, 0.846], ["Cl", "4e", 0.0943, 0.0828, 0.8872]], "relaxed_in": "r²SCAN+rVV10", "starting_structure": "a calculated one from the Materials Project"}, "ground_state": {"method": "r²SCAN+rVV10", "program": "dft", "energy_above_hull_meV_per_atom": 0, "magnetic_order": "none"}, "notes_on_the_results": {"notes": ["Every transition is moved up by 0.81 eV, which makes the least direct gap 1.65 eV, as in HSE06. The band gap in HSE06 is 1.54 eV, and without phonons nothing is absorbed between the two.", "The transition across r²SCAN+rVV10's least direct gap, at Γ, is weak: its Kane energy 2|p|²/m is 0.03 eV, as a mean over polarisations. No transition at that point up to 3.0 eV higher has a mean Kane energy of 1 eV.", "Some polarisation reaches 1 per μm at 1.68 eV, and at 1.83 eV all of them do, a spread of 0.15 eV. The first polarisation lies along b and the last at 16° from c, 90° apart.", "Up to 9 eV, the mean ε₂, smoothed, has 5 peaks, of which the lowest in energy and the most prominent are 8.6 at 2.6 eV, 5.1 at 4.5 eV, 5.8 at 5.3 eV and 5.5 at 8.3 eV.", "Light of 589 nm lies above the direct gap, so the index there is the real part of a complex one, which we haven't tested and which can change fast with the wavelength. The mean index doesn't rise from 656 nm to 486, where it is 3.51 and 3.27, so it has no Abbe number.", "Sunlight (AM1.5G) offers 27.5 mA/cm² above the band gap of 1.54 eV, of which a film 500 nm thick on a mirror, with no reflection at its front, absorbs 21.9 by direct transitions. With only the radiative loss of a perfect absorber with that gap, a film's efficiency would be 25.0%."]}, "run_times": {"this_property": ["HSE06 single point with band energies (16 atoms, 50 k-points, bands at 9 k-points): 94 s on 16 vCPUs (AMD EPYC).", "r²SCAN+rVV10 single point with independent-particle optics, 2 runs (16 atoms, 96 k-points): 24 s (1 k-point for the optics, 24 empty bands) and 6.1 min (69 empty bands) on 16 vCPUs (AMD EPYC).", "Together these used 2.2 vCPU-hours."]}}